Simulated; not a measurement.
{"formula": "AgCu3V4O12", "space_group": "Im-3", "property": "surface energy and work function", "of": {"face": "(1 1 0)", "terminations": ["2 O, with O at 0.36 Å beneath it as cut", "2 O, with Cu2V2O2 at 1.00 Å beneath it as cut"]}, "method": {"name": "r²SCAN on a slab", "program": "dft", "known_error": "In our r²SCAN tests on four faces of Fe and Ni, work functions were 0.25 to 1.0 eV too low, and Fe's mean surface energy matched measurement; other magnets' are untested."}, "notes": ["The slab was started in the crystal's magnetic order, and no other was tried at the face.", "The surface stress is rough: in our test on one face of a metal, it went from 0.8 to 1.9 N/m with the mesh and the thickness.", "The moments are sizes, for each element's outermost atoms, however deep those lie. Each is within a sphere whose radius is about 0.4 of its atom's shortest bond, so a change in that bond at the face changes the value by that alone.", "The cut breaks 10.8 V–O (1.91 Å), 8.1 Ag–O (2.60 Å) and 2.7 Cu–O (1.96 Å) bonds per nm², besides 8.1 Cu–O (2.67 Å) contacts, for the two new faces together.", "The slab's two sides differ, so its energy and stress are their means, and any pair of numbers is in the order of the terminations.", "The slab is bare and stoichiometric. A learned potential (PET-OMat) chose its cut and starting positions, from which r²SCAN relaxed it, with its middle held. A reconstruction may have been missed, and no other thickness was tried.", "The remaining notes are on the crystal's structure and ground state.", "The measured crystal that matches it was made under high pressure, and may be only metastable at normal pressure.", "r²SCAN binds monovalent Cu in oxides too weakly against divalent Cu and the metal, by about 0.1 eV for each Cu atom in our test against measurement. So it makes Cu₂O unstable against CuO and Cu, though the real one is stable.", "Without a U, r²SCAN can turn an insulating oxide or halide with moments into a metal.", "r²SCAN can give a metal moments that are too large, or that the real one lacks, and can choose the wrong order."], "caution": "Some of these results are doubtful; see the notes after them.", "structure": {"cell": {"a": 7.252}, "sites": [["Ag", "2a", 0, 0, 0], ["Cu", "6b", 0, 0.5, 0.5], ["V", "8c", 0.25, 0.25, 0.25], ["O", "24g", 0, 0.1875, 0.3053]], "relaxed_in": "r²SCAN", "starting_structure": "a measured one from the Crystallography Open Database", "slab": {"atoms": 80, "thickness_A": 10.3, "surface_cell": {"a": 6.28, "b": 12.03, "gamma": 100.0}}}, "values": {"mean_surface_energy_J_per_m2": 0.78, "work_function_eV": [5.4, 5.65], "mean_tensile_surface_stress_averaged_over_directions_N_per_m": 0.3, "outer_atoms_move_out_from_slab_middle_A": [{"O": -0.02}, {"O": {"least": -0.11, "greatest": -0.01}}], "moment_within_spheres_of_topmost_atoms_μB": [{"Cu": 0.53, "V": 0.03}, {"Cu": {"least": 0.15, "greatest": 0.49}, "V": 0.1}], "their_moment_within_spheres_in_the_crystal_μB": [{"Cu": 0.48, "V": 0.53}, {"Cu": 0.48, "V": 0.53}]}, "ground_state": {"method": "r²SCAN", "program": "dft", "energy_above_hull_meV_per_atom": 63, "magnetic_order": "ferrimagnetic"}, "notes_on_the_results": {"notes": ["Relaxing forms new Cu–O bonds of 1.95 Å in place of severed ones, and doubles the face's cell.", "It moves O atoms by up to 1.2 Å, so the values are of a face that has rearranged, and may no longer end as it was cut.", "Another cut of this face, which the learned potential puts about as low or lower, wasn't calculated to the end or failed a check."]}, "run_times": {"this_property": ["The learned potential PET-OMat, first guess at the structure, which DFT may not use (20 atoms): 7 s on 4 vCPUs (AMD EPYC).", "The learned potential PET-OMat, screening and relaxations of candidate slabs, 4 runs: from 2.9 min (at most 96 atoms, 1 face) to 5.0 min (at most 140 atoms, 5 faces) on 16 vCPUs, summing to 16 min.", "r²SCAN relaxation in a fixed cell, 5 runs (spin-polarised, cell with vacuum): from 1.9 min (60 atoms, 25 k-points, 12 steps) to 13 min (80 atoms, 24 k-points, 10 steps) on 16 vCPUs, summing to 37 min.", "r²SCAN single point, 3 runs (spin-polarised): from 7 s (20 atoms, 1,053 k-points) to 18 s (80 atoms, 54 k-points, cell with vacuum) on one H100 GPU, summing to 35 s.", "r²SCAN single point, 6 runs (spin-polarised): from 2.6 min (20 atoms, 1,152 k-points) to 16 min (80 atoms, 45 k-points, cell with vacuum) on 16 vCPUs, summing to 38 min.", "Together these used 24 vCPU-hours and 35 s of an H100.", "These runs were for 5 cuts of its faces together."]}}